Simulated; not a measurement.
{"formula": "V2GaC", "space_group": "P6_3/mmc", "property": "electron–phonon coupling and superconductivity", "method": {"name": "Harmonic phonons and their coupling to the electrons by linear response in r²SCAN, without spin–orbit coupling, and then the isotropic Eliashberg equations, with an assumed μ* of 0.13, the conventional value (arXiv:cond-mat/9604124), which we take at the phonons' root mean square energy", "program": "dft", "known_error": "In our tests on 39 superconductors it gave 0.3 to 5.5 times the measured transition temperature, and typically 1.3 times, on 20 its λ was typically 1.5 times the value inferred from experiment, and a few metals that hardly superconduct, or don't, got transitions of up to 12 K."}, "notes": ["The mesh of phonons stands for a supercell 12 Å wide. The electrons' smearing of 0.4 eV, with which the phonons were calculated, can hide a weak charge-density wave.", "The anisotropic transition temperature is from equations that let the gap vary over the Fermi surface, and follow the density of states away from the Fermi level.", "A transition temperature of zero means that none was found down to 0.1 K."], "structure": {"cell": {"a": 2.916, "c": 12.786}, "sites": [["V", "4f", "1/3", "2/3", 0.586], ["Ga", "2c", "1/3", "2/3", 0.25], ["C", "2a", 0, 0, 0]], "relaxed_in": "r²SCAN", "starting_structure": "a calculated one from the Materials Project"}, "values": {"electron_phonon_coupling_lambda": 0.32, "lambda_by_the_element_that_moves": {"V": 0.19, "Ga": 0.08, "C": 0.04}, "three_lowest_branches_share_of_lambda_percent": 14, "most_strongly_coupled_share_of_the_zone_that_gives_half_of_lambda_percent": 42, "superconducting_temperature_K": 0.0, "superconducting_temperature_at_other_mu_star_K": {"0.10": 0.27, "0.16": 0}, "superconducting_temperature_anisotropic_K": 0.12, "sommerfeld_coefficient_with_phonon_enhancement_mJ_per_K2_per_mol_of_formula_units": 7.4, "states_of_both_spins_at_fermi_level_per_eV_per_atom": 0.6, "plasma_energy_eV": 4.0, "root_mean_square_fermi_speed_1e6_m_per_s": 0.35, "coupling_weighted_logarithmic_mean_phonon_energy_meV": 31, "coupling_weighted_root_mean_square_phonon_energy_meV": 41, "lambda_times_mean_square_phonon_energy_meV2": 540, "phonon_energy_below_which_half_of_lambda_lies_meV": 32, "highest_phonon_energy_meV": 89}, "ground_state": {"method": "r²SCAN", "program": "dft", "energy_above_hull_meV_per_atom": 0, "magnetic_order": "none"}, "notes_on_the_results": {"notes": ["With an eighth of the points on the mesh for the Fermi surface, λ comes out 2% lower. The full mesh's density of states is within 3% of the converged one. The phonons' own mesh wasn't refined. The phonons were calculated directly at only some of the wavevectors that would double the primitive cell, so an instability there could be missed. They are only interpolated at q = (0, 0, 0.5) and q = (0.5, 0, 0.5) in the reciprocal axes of the cell that is given."]}, "run_times": {"this_property": ["r²SCAN single point, 2 runs (8 atoms): 5 s (128 k-points) and 15 s (1,156 k-points) on 4 vCPUs (AMD EPYC).", "r²SCAN relaxation (8 atoms, 507 k-points, 4 steps): 12 s on 4 vCPUs (AMD EPYC).", "r²SCAN DFPT electron–phonon coupling with its ground state, Boltzmann resistivity and Eliashberg equations (8 atoms, 432 k-points, 16-point q-mesh, 8,192-point fine k- and q-mesh): 35 min on 60 vCPUs (Intel Xeon).", "Together these used 35 vCPU-hours."]}}